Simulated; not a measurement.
{"formula": "Na2W2O7", "space_group": "Cmc2_1", "property": "effective masses", "method": {"name": "r²SCAN without spin–orbit coupling or phonons, as the bare bands' conductivity masses, averaged over each edge's carriers at 300 K", "program": "The DFT code and BoltzTraP2 26.3.1", "known_error": "We have no test on bands as narrow as its holes', whose masses depend strongly on the functional, and whose real carriers often hop as small polarons, while in our tests the electrons' masses of 12 semiconductors were 8% off HSE06's."}, "notes": ["A carrier's mass is the harmonic mean over directions.", "The distance to the next band is the least at one k-point, among the states within 0.1 eV of the edge.", "Spin–orbit coupling on its heavy atoms can change the masses markedly.", "Values are capped at 50 mₑ. A heavier mass is only rough, and the interpolation's noise can make it far too light.", "Coordinates of k are in the reciprocal axes of the conventional cell.", "The remaining notes are on the crystal's structure and ground state.", "A real form can lie above another if it is made at high pressure or temperature. DFT can also misrank two forms, as r²SCAN puts rutile above anatase, and hcp Co above bcc.", "The gap in r²SCAN is typically 20 to 30% too narrow, by our tests."], "values": {"electron_mass_mₑ": 2.0, "electron_masses_by_direction_mₑ": {"along a": 0.87, "along c": 3.5, "along b": 12}, "electron_density_of_states_mass_mₑ": 2.1, "effective_density_of_conduction_states_at_300_K_per_cm3": 7.9e+19, "conduction_bottom_at": "Γ", "distance_to_the_next_conduction_band_eV": 0.03, "hole_mass_mₑ": 3.3, "hole_masses_by_direction_mₑ": {"along a": 1.1, "along c": 21, "along b": "over 50"}, "hole_density_of_states_mass_mₑ": 8.9, "effective_density_of_valence_states_at_300_K_per_cm3": 6.7e+20, "valence_top_at": "near k = (0.5, 0, 0.14)", "distance_to_the_next_valence_band_eV": 0.0}, "structure": {"cell": {"a": 3.797, "b": 26.664, "c": 5.458}, "sites": [["Na", "4a", 0, 0.0505, 0], ["Na", "4a", 0, 0.2149, 0.4523], ["W", "4a", 0, 0.3405, 0.478], ["W", "4a", 0, 0.4447, 1.0033], ["O", "4a", 0, 0.0476, 0.526], ["O", "4a", 0, 0.147, 1.0024], ["O", "4a", 0, 0.29, 0.6891], ["O", "4a", 0, 0.3064, 0.206], ["O", "4a", 0, 0.3915, 0.809], ["O", "4a", 0, 0.4101, 0.3057], ["O", "4a", 0, 0.4911, 0.7428]], "relaxed_in": "r²SCAN", "starting_structure": "a calculated one from the Materials Project"}, "ground_state": {"method": "r²SCAN", "program": "dft", "energy_above_hull_meV_per_atom": 9, "magnetic_order": "none"}, "notes_on_the_results": {"notes": ["Holes, whose edge lies at a point near k = (0.5, 0, 0.14): 1.15 mₑ along a, 20.9 along c and 4400 along b, with a harmonic mean of 3.27. Their density-of-states mass, with all bands and valleys, is 8.91 mₑ. At the edge's own wavevector, the next band lies 0.03 eV lower. Among the states within 0.1 eV of the edge, that vertical distance falls to zero.", "The remaining notes are on the crystal's structure and ground state.", "The crystal lies 9 meV per atom above another structure of this formula, a measured one (COD 2106575) in space group Cmce."]}, "run_times": {"this_property": ["r²SCAN single point with band energies, 4 runs (22 atoms, 48 k-points): from 17 s (bands at 68 k-points) to 42 s (bands at 320 k-points) on 16 vCPUs (AMD EPYC), summing to 2.2 min.", "r²SCAN single point with band energies (22 atoms, 48 k-points, bands at 1 k-point): 16 s on 4 vCPUs (AMD EPYC).", "BoltzTraP2, band interpolation and Boltzmann transport (22 atoms, 7 bands, 288 irreducible k-points): 4 s on 4 vCPUs (Intel Xeon).", "Together these used 37 vCPU-minutes."]}}